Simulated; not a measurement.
{"formula": "TiNBr", "space_group": "Pmmn", "property": "point defect", "of": {"defect": "N on Br's site"}, "method": {"name": "HSE06 supercell at one k-point, with the atoms held where r²SCAN+rVV10 left them after a search in PBEsol, and corrected for its size", "program": "VASP 6.6.1, with our DFT code for the band gap and the permittivities, and pydefect 0.10.1 for the correction"}, "notes": ["Charges from +4 to −2 were calculated, in a supercell of 48 atoms whose images lie 10.3 Å apart. There, at one mean-value k-point, away from Γ, VASP relaxed 25 defect structures with PBEsol, and then, with r²SCAN+rVV10, the best at each charge that the defect held. A relaxation stops, often at its first step in the second functional, once it is predicted to gain under 4 meV more in the first or 8 meV in the second, and that gain is counted. One that runs out of steps may have up to 50 meV left. The size correction (after Kumagai and Oba) uses a static permittivity of 5 to 78 by axis.", "VASP then ran HSE06 on six of the defect's structures and on the perfect cell, with the atoms held. Those are the states that were stable in r²SCAN or might become so, and the hybrid hasn't tested any other charge. The valence-band top is the perfect cell's highest level, moved by r²SCAN's step from its k-point to the true top, and the gap of 1.6 eV is HSE06's by our DFT code."], "caution": "Some of these results are doubtful; see the notes after them.", "structure": {"origin_choice": 2, "cell": {"a": 3.354, "b": 3.913, "c": 8.333}, "sites": [["Ti", "2a", 0.25, 0.25, 0.0903], ["N", "2b", 0.25, 0.75, 0.041], ["Br", "2b", 0.25, 0.75, 0.6718]], "relaxed_in": "r²SCAN+rVV10", "starting_structure": "a measured one from the Crystallography Open Database"}, "values": {"host_band_gap_eV": 1.6}, "ground_state": {"method": "r²SCAN+rVV10", "program": "our DFT code", "energy_above_hull_meV_per_atom": 0, "magnetic_order": "none"}, "notes_on_the_results": {"notes": ["As the Fermi level rises through the gap, the defect's charge seems to go from +4 to −2. (+4/−2) isn't settled: at a charge of −1, its hole might trap itself in so polar a crystal, and no distortion that would trap it was calculated. The charge of +4 may not be stable at all, since the state at a charge of −1 may lie lower.", "Counting from the valence-band top, the study from r²SCAN+rVV10's energies, in the same gap, has (+4/−2) unsettled at 1.23 eV.", "At a charge of −2, it has 2 Ti at 1.81 Å and 1 N at 2.59 Å, where Br had 2 Ti at 2.60 Å and 1 N at 3.08 Å, and lies 0.7 Å off the site. At a charge of +4, it has 1 N at 1.12 Å, where Br had 2 Ti at 2.60 Å and 1 N at 3.08 Å (of which 2 Ti are now 3.41 Å away), and lies 0.9 Å off the site, and one N atom has moved 2.8 Å towards the defect's site.", "At a charge of +3, HSE06 leaves a force of 1.9 eV/Å, net of any in the perfect cell, on an atom of a localised state that misses being stable by 0.37 eV, so that state might gain up to some tenths of an eV by relaxing.", "These further numbers aren't settled. By HSE06's own states, at +4, +3, +2, +1, 0 and −2, (+4/−2) lies 0.20 eV below the conduction-band bottom.", "No charge more positive than +4 was calculated, though it may reach one, so a level may be missing. Only the nearest neighbours are listed, so longer bonds may be left out.", "The remaining notes are on the crystal's structure and ground state.", "At its size, the gap in r²SCAN+rVV10 is typically 20 to 40% too narrow, by our tests, and can be under half the real one."], "on_the_method": {"known_error": "This sort of defect wasn't checked systematically, but donors' levels deeper than 0.1 eV were 0.3 eV from measured ones on average, and anion vacancies' 0.5 eV."}}, "run_times": {"this_property": ["Our DFT code, r²SCAN single point, 2 runs (6 atoms): 5 s (336 k-points) and 7 s (80 k-points) on 4 vCPUs.", "Our DFT code, r²SCAN single point with band energies, 2 runs (6 atoms, 210 k-points): 4 s (bands at 12 k-points) and 13 s (bands at 219 k-points) on 4 vCPUs.", "Our DFT code, HSE06 single point (6 atoms, 128 k-points): 12 s on 16 vCPUs (Intel Xeon).", "Our DFT code, r²SCAN single point with band energies (6 atoms, 216 k-points, bands at 4 k-points): 7 s on 4 vCPUs (Intel Xeon).", "Our DFT code, r²SCAN DFPT Γ-point phonons, permittivity and Born charges with their ground state (6 atoms, 210 k-points, 1,666-point k-mesh for the density and further k-points of its own for the field's response): 2.3 min on 16 vCPUs (Intel Xeon).", "pydefect, finite-size charge corrections, 31 runs: 2 to 3 s each on 4 vCPUs (Intel Xeon), summing to 64 s.", "Its runs, timed or not, include those on the perfect crystal, and the semilocal search for the defect's structures."]}}